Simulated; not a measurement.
{"formula": "K2FeP2S6", "space_group": "P2_1/c", "property": "refractive index and optical absorption", "method": {"name": "r²SCAN by independent particles, moved to HSE06's gap, without excitons, local fields, phonons or spin–orbit coupling", "program": "dft", "known_error": "We have no test on magnets, and in our tests on 54 other crystals with direct gaps over 1.2 eV, it missed the refractive index measured below the gap by 3% on average."}, "notes": ["HSE06 can open a false gap in a magnetic chalcogenide, pnictide or intermetallic compound of V, Cr, Fe, Co or Ni that is really a metal, or make a real gap far too wide: in one of our tests three times the measured one.", "The onsets share the error of HSE06's gap. In our tests on 44 magnetic insulators of 3d metals, HSE06 missed the measured gap, mostly an edge of absorption, by 0.7 eV on average, and was usually too wide.", "The remaining notes are on the crystal's structure and ground state.", "r²SCAN can choose the wrong magnetic order, or give one to a crystal that really has none."], "caution": "Some of these results are doubtful; see the notes after them.", "values": {"refractive_index_at_long_wavelengths": 2.01, "electronic_permittivity": 4.05, "refractive_index_at_589_nm": 2.07, "refractive_index_at_589_nm_by_polarisation": {"nearly perpendicular to the ab plane": 1.95, "along b": 2.02, "at 8° from a": 2.22}, "birefringence_at_long_wavelengths": 0.244, "birefringence_at_589_nm": 0.274, "abbe_number": 26, "onset_of_direct_absorption_at_1_per_μm_eV": 3.99, "onset_above_band_gap_eV": 0.6, "onset_of_direct_absorption_at_10_per_μm_eV": 4.17, "direct_absorption_at_589_nm_per_μm": 0, "efficiency_of_an_ideal_solar_cell_0.5_μm_thick_by_direct_absorption_percent": 0.2}, "structure": {"cell": {"a": 6.042, "b": 12.295, "c": 8.55, "beta": 121.59}, "sites": [["K", "4e", 0.3224, 0.1885, 0.5377], ["Fe", "2a", 0, 0, 0], ["P", "4e", 0.346, 0.5325, 0.3654], ["S", "4e", 0.0696, 0.0841, 0.7566], ["S", "4e", 0.1984, 0.663, 0.4244], ["S", "4e", 0.4493, 0.0601, 0.2576]], "relaxed_in": "r²SCAN", "starting_structure": "a measured one from the Crystallography Open Database"}, "ground_state": {"method": "r²SCAN", "program": "dft", "energy_above_hull_meV_per_atom": 0, "magnetic_order": "antiferromagnetic"}, "notes_on_the_results": {"notes": ["Every transition is moved up by 2.18 eV, which makes the least direct gap 3.45 eV, as in HSE06. The band gap in HSE06 is 3.39 eV, and without phonons nothing is absorbed between the two.", "The transition across r²SCAN's least direct gap is forbidden or nearly so: its Kane energy 2|p|²/m is under 0.01 eV. The first transition at that point whose mean Kane energy is 1 eV or more lies 2.88 eV higher.", "Direct absorption that is under 1 per μm, but can still matter in a thick piece, begins at the least direct gap of 3.45 eV.", "Some polarisation reaches 1 per μm at 3.45 eV, but from 3.51 to 3.97 eV none does, and only at 4.02 eV do they all. The first polarisation lies at 9° from a and the last nearly perpendicular to the ab plane, 73° apart. In between, the strongest absorption falls back to 0.00 per μm, at 3.84 eV.", "Up to 10 eV, the mean ε₂, smoothed, has peaks of 1.2 at 4.2 eV and 5.8 at 7.8 eV.", "The shift exceeds the gap that it corrects, so the strength of the absorption near the edge is uncertain. Where that absorption is strong, the index is uncertain too, even at long wavelengths. In a magnet one shift for all transitions is crude, and those within an ion's own shell, which colour many such crystals, are missing.", "A weaker band lies below the main absorption, and the onset at 1 per μm may be either's.", "The remaining notes are on the crystal's structure and ground state.", "Without a U, the gap in r²SCAN of a compound with moments on an open d shell can be several times too narrow."]}, "run_times": {"this_property": ["HSE06 single point with band energies (44 atoms, 6 k-points, bands at 8 k-points, spin-polarised): 2.5 min on 32 vCPUs (AMD EPYC).", "r²SCAN single point with independent-particle optics, 2 runs (44 atoms, 45 k-points, spin-polarised): 97 s (1 k-point for the optics, 85 empty bands) and 58 min (217 empty bands) on 16 vCPUs (AMD EPYC).", "Together these used 17 vCPU-hours."]}}